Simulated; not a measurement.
{"formula": "BaAu2GeSe3S", "space_group": "P1", "property": "electronic permittivity and Born charges", "method": {"name": "HSE06 perturbation theory, with the ions held, on the structure from r²SCAN+rVV10", "program": "dft", "known_error": "In our tests of HSE06 on 19 crystals without moments, the electronic permittivity was typically 2% from the measured one, and at worst 35% too low."}, "notes": ["The indices and the reflectance, at normal incidence, hold well below the gap and above the vibrations, and the polarisability is by Clausius and Mossotti's relation. A single permittivity is a mean over directions, and the single index and the reflectance follow from the mean electronic permittivity. The principal indices are listed lowest first, and the birefringence is their spread.", "Tensors have x along a and y in the plane of a and b, and a Born tensor is that of the atom at its site's listed position, with a row for each direction of the field. An element's sites are numbered in the structure's order.", "The structure's stability wasn't tested in HSE06.", "The values leave out spin–orbit coupling."], "caution": "Some of these results are doubtful; see the notes after them.", "values": {"electronic_permittivity": 6.58, "refractive_index": 2.56, "principal_refractive_indices": [2.42, 2.546, 2.72], "birefringence": 0.3, "reflectance_below_the_gap": 0.193, "electronic_polarisability_Å3_per_formula_unit": 33.3, "electronic_permittivity_tensor": [[7.39, 0.09, 0.05], [0.09, 6.3, 0.29], [0.05, 0.29, 6.05]], "born_charges_e": [{"site": "Ba", "mean": 2.91, "tensor": [[2.26, -0.04, -0.01], [-0.05, 3.19, -0.15], [-0.03, -0.16, 3.27]]}, {"site": "Au1", "mean": 0.53, "tensor": [[0.8, -0.12, -0.07], [-0.19, 0.34, 0.31], [-0.12, 0.3, 0.45]]}, {"site": "Au2", "mean": 0.48, "tensor": [[0.76, 0.11, 0.2], [0.14, 0.34, 0.35], [0.2, 0.31, 0.33]]}, {"site": "Ge", "mean": 2.61, "tensor": [[3.31, -0.03, 0.01], [-0.09, 2.32, -0.46], [-0.09, -0.44, 2.19]]}, {"site": "Se1", "mean": -1.57, "tensor": [[-1.73, 0.18, 0.47], [0.24, -1.46, -0.02], [0.08, -0.03, -1.51]]}, {"site": "Se2", "mean": -1.55, "tensor": [[-1.74, 0.47, 0.19], [0.06, -1.56, 0], [0.3, 0.01, -1.34]]}, {"site": "Se3", "mean": -1.58, "tensor": [[-1.63, -0.43, -0.18], [0.05, -1.69, -0.01], [-0.22, -0.02, -1.43]]}, {"site": "S", "mean": -1.83, "tensor": [[-2.02, -0.14, -0.6], [-0.17, -1.48, -0.02], [-0.11, 0.02, -1.97]]}]}, "structure": {"cell": {"a": 6.605, "b": 6.539, "c": 6.601, "alpha": 77.55, "beta": 59.74, "gamma": 60.65}, "sites": [["Ba", "1a", 0, 0, 0], ["Au", "1a", 0.4775, 0.3375, 0.6877], ["Au", "1a", 0.5014, 0.6854, 0.3264], ["Ge", "1a", -0.0007, 0.5015, 0.5115], ["Se", "1a", 0.3769, 0.4917, 0.1614], ["Se", "1a", 0.6251, 0.849, 0.5204], ["Se", "1a", 0.9589, 0.1625, 0.5011], ["S", "1a", 0.0226, 0.508, 0.8376]], "relaxed_in": "r²SCAN+rVV10", "starting_structure": "a calculated one from the Open Quantum Materials Database"}, "ground_state": {"method": "r²SCAN+rVV10", "program": "dft", "energy_above_hull_meV_per_atom": 25, "magnetic_order": "none"}, "notes_on_the_results": {"notes": ["Where the gap without exact exchange is narrow or closed, as it is here, HSE06's electronic permittivity can be far off.", "The remaining notes are on the crystal's structure and ground state.", "At its size, the gap in r²SCAN+rVV10 is typically 20 to 40% too narrow, by our tests, and can be under half the real one."]}, "run_times": {"this_property": ["HSE06 single point (8 atoms, 48 k-points): 39 s on 16 vCPUs (Intel Xeon).", "HSE06 DFPT permittivity and Born charges with their ground state (8 atoms, 48 k-points, 96-point k-mesh for the field's response in a reduced basis, 8×8×8 k-mesh for the sum of the electric susceptibility, 2×2×2 k-mesh for the exact exchange in that response): 25 min on 32 vCPUs (Intel Xeon).", "Together these used 13 vCPU-hours."]}}